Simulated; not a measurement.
{"formula": "C28H32Br2CuN8O2", "space_group": "P-1", "property": "relaxed structure and formation energy", "method": {"name": "r²SCAN+rVV10", "program": "dft", "known_error": "On molecular and organic crystals with hydrogen in our tests, none with a Hubbard U, it put 14 formation energies 0.1 eV per atom below their measured enthalpies, and made volumes 5% too small, on average. Its competing phases and elements may have used one too. Put on one zero, their energies agreed within 0.13 meV per atom in nine of ten, but about one magnetic run in fifty ended in another state."}, "notes": ["The hull is built from a list of measured and predicted phases of these elements, in the same method. Most of those were relaxed by a learned potential and then loosely by DFT, which in a few left the potential's cell as it was.", "In our tests the cohesive energies of 22 transition metals missed by 0.4 eV per atom on average, and a compound carries its elements' errors in proportion.", "The formation energy leaves out zero-point energy, which matters with so much hydrogen.", "An organic compound can lie far above the hull and still keep, since its bonds change only over high barriers.", "The groups are judged by their atoms' distances, and leave out bonds to metals.", "A label such as N1 counts that element's sites, in the structure's order.", "The formation energy is relative to N₂ molecules, H₂ molecules, fcc Cu, graphite, O₂ molecules and solid Br₂.", "Our list of phases has no other structure of this formula, so none was compared.", "Without a U, the gap in r²SCAN+rVV10 of a compound with moments on an open d shell can be several times too narrow.", "r²SCAN+rVV10 can choose the wrong magnetic order, or give one to a crystal that really has none."], "caution": "Some of these results are doubtful; see the notes after them.", "values": {"formation_energy_eV_per_atom": -0.13, "energy_above_hull_meV_per_atom": 187, "cohesive_energy_eV_per_atom": 4.81, "band_gap_eV": 2.08, "gap_is_direct": true, "least_direct_gap_eV": 2.08, "density_g_per_cm3": 1.72, "volume_Å3_per_atom": 9.74, "magnetic_order": "ferromagnetic", "kind_of_order_is_decided_in_this_method": false, "net_moment_μB_per_formula_unit": 1.0, "covalent_groups_of_non_metals_per_formula_unit": {"C14H14N4": 2, "H2O": 2}, "dimensions_of_bonding": 1, "is_polar": false, "nearest_neighbours_Å": {"H–O": 0.98, "H–C": 1.08, "N–C": 1.32, "C–C": 1.36, "N–Cu": 1.99, "H–Br": 2.28}, "neighbours": {"N1 and N2": "2 C at 1.32 to 1.38 Å (106 to 107° apart) and 1 Cu at 1.99 to 2.03 Å", "N3 and N4": "3 C at 1.34 to 1.47 Å", "H1, H2, H3, H4, H5, H6, H7, H8, H10, H12, H13, H14, H15 and H16": "1 C at 1.08 to 1.09 Å", "H9 and H11": "1 O at 0.98 Å, facing 1 Br at 2.28 to 2.42 Å (O–H···Br 171 to 172°)", "Cu": "4 N (2 at 1.99 and 2 at 2.03 Å) and 2 O at 2.49 Å [CuN₄O₂ octahedron, uneven bonds, angles 87 to 93°]", "C1, C2, C3 and C4": "1 H at 1.08 Å, 1 C at 1.36 to 1.37 Å and 1 N at 1.37 to 1.38 Å (C–C–N 106 to 109°)", "C5, C7, C9 and C13": "1 H at 1.08 to 1.09 Å and 2 C at 1.39 Å (C–C–C 120 to 121°)", "C6 and C8": "1 H at 1.08 Å and 2 N at 1.32 to 1.34 Å (N–C–N 110 to 111°)", "C10 and C11": "3 C at 1.39 to 1.51 Å", "C12 and C14": "2 H at 1.09 Å (108 to 110° apart), 1 N at 1.46 to 1.47 Å and 1 C at 1.51 Å (N–C–C 110 to 112°)", "O": "2 H at 0.98 Å (103° apart) and 1 Cu at 2.49 Å", "Br": "1 H at 2.28 Å"}, "lowest_mixture_of_other_formulas": [{"formula": "C", "share_of_atoms": 0.377}, {"formula": "NH3", "space_group": "P2_13", "share_of_atoms": 0.219, "formation_energy_eV_per_atom": -0.365, "structure_is_from": "the Materials Project"}, {"formula": "NH3·H2O", "space_group": "Pbca", "share_of_atoms": 0.192, "formation_energy_eV_per_atom": -0.675}, {"formula": "NH4Br", "space_group": "P-43m", "share_of_atoms": 0.164, "formation_energy_eV_per_atom": -0.6, "structure_is_from": "the Materials Project"}, {"formula": "CH4", "space_group": "I-43m", "share_of_atoms": 0.034, "formation_energy_eV_per_atom": -0.258, "structure_is_from": "the Materials Project"}, {"formula": "Cu", "share_of_atoms": 0.014}], "energy_above_that_mixture_meV_per_atom": 187}, "structure": {"cell": {"a": 8.487, "b": 8.713, "c": 10.769, "alpha": 74.49, "beta": 68.17, "gamma": 81.01}, "sites": [["N", "2i", 0.0856, 0.9722, 0.8041], ["N", "2i", 0.1112, 0.7879, 0.0569], ["N", "2i", 0.2682, 0.9024, 0.6182], ["N", "2i", 0.2901, 0.6034, 0.1218], ["H", "2i", 0.0537, 0.3689, 0.9508], ["H", "2i", 0.079, 0.874, 0.2951], ["H", "2i", 0.0906, 0.3761, 0.6442], ["H", "2i", 0.1536, 0.0373, 0.4723], ["H", "2i", 0.1752, 0.396, 0.1328], ["H", "2i", 0.1809, 0.5941, 0.7037], ["H", "2i", 0.2015, 0.345, 0.4037], ["H", "2i", 0.3045, 0.8135, 0.8107], ["H", "2i", 0.2948, 0.1306, 0.0185], ["H", "2i", 0.3227, 0.8503, 0.0932], ["H", "2i", 0.3636, 0.0635, 0.8894], ["H", "2i", 0.4472, 0.4086, 0.1703], ["H", "2i", 0.4716, 0.9023, 0.4361], ["H", "2i", 0.4638, 0.4021, 0.8791], ["H", "2i", 0.5075, 0.7426, 0.2853], ["H", "2i", 0.4992, 0.7734, 0.5855], ["Cu", "1a", 0, 0, 0], ["C", "2i", 0.0346, 0.0481, 0.6942], ["C", "2i", 0.0597, 0.6411, 0.0683], ["C", "2i", 0.1466, 1.0051, 0.5781], ["C", "2i", 0.1701, 0.5248, 0.1095], ["C", "2i", 0.1808, 0.4572, 0.565], ["C", "2i", 0.2266, 0.8847, 0.7542], ["C", "2i", 0.2327, 0.5796, 0.5986], ["C", "2i", 0.2502, 0.7611, 0.0898], ["C", "2i", 0.2438, 0.4391, 0.4304], ["C", "2i", 0.3504, 0.6834, 0.4981], ["C", "2i", 0.3617, 0.5423, 0.3292], ["C", "2i", 0.409, 0.8173, 0.5312], ["C", "2i", 0.4152, 0.6629, 0.3641], ["C", "2i", 0.4222, 0.5321, 0.1811], ["O", "2i", 0.2689, 0.13, 0.9372], ["Br", "2i", 0.3843, 0.1045, 0.1986]], "relaxed_in": "r²SCAN+rVV10", "before_relaxation": {"source": "a measured one from the Crystallography Open Database", "space_group": "P-1", "cell": {"a": 8.683, "b": 8.762, "c": 10.844, "alpha": 75.25, "beta": 67.9, "gamma": 80.91}, "sites": [["N", "2i", 0.0882, 0.9711, 0.8047], ["N", "2i", 0.1102, 0.7882, 0.0568], ["N", "2i", 0.2677, 0.9003, 0.6185], ["N", "2i", 0.2846, 0.6047, 0.1213], ["H", "2i", 0.0353, 0.3749, 0.9478], ["H", "2i", 0.0585, 0.8876, 0.3], ["H", "2i", 0.1153, 0.3834, 0.6307], ["H", "2i", 0.1409, 0.032, 0.492], ["H", "2i", 0.1598, 0.416, 0.1283], ["H", "2i", 0.1983, 0.587, 0.6869], ["H", "2i", 0.2115, 0.3564, 0.4043], ["H", "2i", 0.2924, 0.8234, 0.8028], ["H", "2i", 0.299, 0.128, 0.021], ["H", "2i", 0.3098, 0.8404, 0.0872], ["H", "2i", 0.353, 0.068, 0.884], ["H", "2i", 0.4426, 0.4217, 0.1707], ["H", "2i", 0.4635, 0.8889, 0.4445], ["H", "2i", 0.4815, 0.4092, 0.8728], ["H", "2i", 0.4851, 0.7344, 0.293], ["H", "2i", 0.488, 0.77, 0.5758], ["Cu", "1a", 0, 0, 0], ["C", "2i", 0.0383, 0.0429, 0.6952], ["C", "2i", 0.0592, 0.6428, 0.0694], ["C", "2i", 0.1468, 0.9999, 0.5807], ["C", "2i", 0.1662, 0.5272, 0.1106], ["C", "2i", 0.1897, 0.4555, 0.5616], ["C", "2i", 0.2282, 0.8864, 0.7517], ["C", "2i", 0.2396, 0.5759, 0.5949], ["C", "2i", 0.2469, 0.7605, 0.0881], ["C", "2i", 0.2476, 0.4389, 0.4271], ["C", "2i", 0.3499, 0.6816, 0.4954], ["C", "2i", 0.358, 0.5427, 0.3261], ["C", "2i", 0.4065, 0.8141, 0.5298], ["C", "2i", 0.4089, 0.6634, 0.3616], ["C", "2i", 0.416, 0.5336, 0.1789], ["O", "2i", 0.2627, 0.1272, 0.9448], ["Br", "2i", 0.3881, 0.1025, 0.1982]]}}, "measured": ["Measured at 100 K: a = 8.683 Å, b = 8.762 Å, c = 10.844 Å, α = 75.25°, β = 67.90° and γ = 80.91° (New Journal of Chemistry, 2008; COD 7051931). The relaxed volume is 3.6% smaller. In the measured cell, the relaxed fractional coordinates put every atom but H within 0.08 Å of its measured place, and every H within 0.22 Å. A measured place of H is often rough, above all where it was found with X-rays, which hardly see H and put it too near the atom that it is bonded to."], "notes_on_the_results": {"notes": ["DFT reaches this structure both by itself and after a learned potential has taken the relaxation's first steps. No distortion of lower symmetry was looked for, except any that an order of spins or orbitals brings, so the crystal may be unstable against one.", "The strongest bonds, judged by their lengths, form chains and single Br atoms, and the shortest contact between those is H–H at 2.22 Å. That joins two of one kind of part, and not parts of different kinds. Between atoms other than H it is O–Br at 3.25 Å.", "The magnetic order is undecided, since the lowest states are too close to rank with confidence. The spins lie 8.5 Å or more apart and hardly couple, so they would be paramagnetic at all but the lowest temperatures.", "The band gap is direct, at the zone-boundary point k = (0.5, 0.5, 0). Both edges of the gap belong to the minority spin. The valence bands are as high at the zone-boundary point k = (0, 0.5, 0), to within 0.01 eV. Here k is in the reciprocal axes of the conventional cell."]}, "run_times": {"relaxation_and_ground_state": ["The learned potential PET-MAD, first guess at the structure, which DFT may not use (73 atoms): 41 s on 4 vCPUs (Intel Xeon).", "r²SCAN+rVV10 single point, 17 runs: from 11 s (73 atoms, 18 k-points, light settings) to 45 s (146 atoms, 12 k-points, spin-polarised, light settings) on 16 vCPUs (AMD EPYC), summing to 6.8 min.", "r²SCAN+rVV10 relaxation, 5 runs (spin-polarised): from 68 s (73 atoms, 72 k-points, 2 steps) to 4.7 min (146 atoms, 48 k-points, 2 steps) on 16 vCPUs (AMD EPYC), summing to 10 min.", "r²SCAN+rVV10 single point with band energies, 2 runs (73 atoms, 96 k-points, spin-polarised): 92 s (bands at 62 k-points) and 2.3 min (bands at 71 k-points) on 16 vCPUs (AMD EPYC).", "Together these used 5.6 vCPU-hours."]}}